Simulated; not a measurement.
{"formula": "Li6NBr3", "space_group": "Fm-3m", "property": "relaxed structure and formation energy", "method": {"name": "r²SCAN", "program": "dft", "known_error": "On compounds other than oxides and halides in our tests, it missed measured formation enthalpies by 0.06 eV per atom and volumes by 1.6% on average. Its competing phases and elements may have used any of our builds. Put on one zero, their energies agreed within 0.13 meV per atom in nine of ten, but about one magnetic run in fifty ended in another state."}, "notes": ["A learned potential took the relaxation's first steps, and DFT finished it. No distortion of lower symmetry was looked for, except any that an order of spins or orbitals brings, so the crystal may be unstable against one.", "The hull is built from a list of measured and predicted phases of these elements, in the same method. Most of those were relaxed by a learned potential and then loosely by DFT, which in a few left the potential's cell as it was.", "A label such as Br1 counts that element's sites, in the structure's order.", "The formation energy is relative to bcc Li, N₂ molecules and solid Br₂.", "A real form can lie above another if it is made at high pressure or temperature. DFT can also misrank two forms, as r²SCAN puts rutile above anatase, and hcp Co above bcc.", "The gap in r²SCAN is typically 20 to 30% too narrow, by our tests."], "structure": {"cell": {"a": 8.961}, "sites": [["Li", "24e", 0.2112, 0, 0], ["N", "4a", 0, 0, 0], ["Br", "4b", 0.5, 0.5, 0.5], ["Br", "8c", 0.25, 0.25, 0.25]], "relaxed_in": "r²SCAN", "before_relaxation": {"source": "a calculated one from the Materials Project", "space_group": "Fm-3m", "cell": {"a": 9.045}, "sites": [["Li", "24e", 0.2125, 0, 0], ["N", "4a", 0, 0, 0], ["Br", "4b", 0.5, 0.5, 0.5], ["Br", "8c", 0.25, 0.25, 0.25]]}}, "values": {"formation_energy_eV_per_atom": -1.183, "energy_above_hull_meV_per_atom": 60, "cohesive_energy_eV_per_atom": 3.01, "band_gap_eV": 2.81, "gap_is_direct": false, "least_direct_gap_eV": 2.92, "density_g_per_cm3": 2.73, "volume_Å3_per_atom": 17.99, "magnetic_order": "none", "dimensions_of_bonding": 3, "is_polar": false, "nearest_neighbours_Å": {"Li–N": 1.89, "Li–Br": 2.59}, "neighbours": {"Li": "1 N at 1.89 Å, 5 Br (1 at 2.59 and 4 at 3.19 Å) and 4 Li at 2.68 Å [LiNBr₅ octahedron, uneven bonds, angles 84 to 96°]", "N": "6 Li at 1.89 Å", "Br1": "6 Li at 2.59 Å", "Br2": "12 Li at 3.19 Å"}, "lowest_mixture_of_other_formulas": [{"formula": "Li5NBr2", "space_group": "Immm", "share_of_atoms": 0.8, "formation_energy_eV_per_atom": -1.119, "structure_is_from": "the Materials Project"}, {"formula": "LiBr", "space_group": "P6_3mc", "share_of_atoms": 0.2, "formation_energy_eV_per_atom": -1.743, "structure_is_from": "the Materials Project"}], "energy_above_that_mixture_meV_per_atom": 60}, "measured": ["Measured: volume 17.59 Å³/atom (diffraction)."], "notes_on_the_results": {"notes": ["Through its 1 N and 5 Br, Li shares faces with 8 Li, edges with 4 Li, and corners with 22 Li (Li–N/Br–Li 120 to 180°).", "Another structure of this formula, one from the Materials Project in space group Ibca, lies 52 meV per atom below the crystal. That structure has a formation energy of −1.236 eV per atom and 18.5 Å³ per atom, and is listed with 80 atoms in its primitive cell. On its own mesh of k-points, that structure's gap is 2.9 eV in r²SCAN. The Materials Project or the COD lists a sample in that space group.", "The LiBr in the mixture lies 7 meV per atom below its usual form, which is in space group Fm-3m (COD 9008664).", "The relaxed crystal is itself among the listed phases, one from the Materials Project, and the Materials Project or the COD lists a sample in its space group.", "No moments survive from a start with parallel spins.", "The band gap is indirect, from X to Γ. The least direct gap lies at Γ."]}, "run_times": {"relaxation_and_ground_state": ["r²SCAN single point (10 atoms, 4×4×4 k-mesh, spin-polarised): 7 s on 4 vCPUs (AMD EPYC).", "r²SCAN relaxation, 2 runs (10 atoms): 8 s (4×4×4 k-mesh, 5 steps) and 8 s (6×6×6 k-mesh, 2 steps) on 4 vCPUs (AMD EPYC).", "r²SCAN single point with band energies, 2 runs (10 atoms, 4×4×4 k-mesh): 6 s (bands at 12 k-points) and 7 s (bands at 32 k-points) on 4 vCPUs (AMD EPYC).", "Together these used 2.4 vCPU-minutes."]}}